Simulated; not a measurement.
{"formula": "CsTmMnTe3", "space_group": "Cmcm", "property": "relaxed structure and formation energy", "method": {"name": "r²SCAN+rVV10", "program": "our DFT code"}, "notes": ["A learned potential took the relaxation's first steps, and DFT finished it. No distortion of lower symmetry was looked for, except any that an order of spins or orbitals brings, so the crystal may be unstable against one.", "The values with spin–orbit coupling rest on a further run, with no atom moved and the spins started along c. All the others leave it out. In our tests on six compounds, our DFT code and VASP differed by 0.01 eV per atom on average in the coupling's effect on the formation energy.", "The hull is built from a list of measured and predicted phases of these elements, in the same method. Most of those were relaxed by a learned potential and then loosely by DFT, which in a few left the potential's cell as it was.", "A label such as Te1 counts that element's sites, in the structure's order.", "Our list of phases has no other structure of this formula, so none was compared.", "Tm is calculated as trivalent, with its 4f electrons held in the core, so their moment and levels are left out. Its PAW file is pslibrary's, regenerated with an added f projector that was set by agreement with VASP.", "Holding 4f in the core leaves false steps in formation energy from one lanthanide to the next. The energy above the hull mostly cancels these steps. A frozen 4f shell overstates the lanthanides' contraction. In our r²SCAN tests against measured cells, insulators' volumes were typically 2% too large with Pr or Nd and 1 to 2% too small with Dy to Tm, against 0.5% too large with Y, La or Lu. Tm's empty 4f level may really lie below the conduction band, and narrow the gap.", "Its gap is called direct or indirect in the zone of the magnetic cell, which is twice as large as the crystal's primitive cell and folds its bands.", "Without a U, the gap in r²SCAN+rVV10 of a compound with moments on an open d shell can be several times too narrow.", "With spin–orbit coupling a gap in r²SCAN+rVV10 is usually too narrow, so it needn't be nearer the real one than the gap without.", "Its values with spin–orbit coupling are our DFT code's without it, plus the changes that VASP finds in r²SCAN, since our DFT code can't add it with our PAW files that hold 4f electrons in the core.", "r²SCAN+rVV10 can choose the wrong magnetic order, or give one to a crystal that really has none."], "values": {"formation_energy_eV_per_atom": -1.317, "energy_above_hull_meV_per_atom": 0, "band_gap_eV": 1.76, "gap_is_direct": false, "least_direct_gap_eV": 1.77, "density_g_per_cm3": 5.79, "volume_Å3_per_atom": 35.37, "magnetic_order_without_4f_moments": "antiferromagnetic", "kind_of_order_is_decided_in_this_method": true, "net_moment_without_4f_moments_μB_per_formula_unit": 0.0, "formation_energy_with_spin_orbit_eV_per_atom": -1.303, "band_gap_with_spin_orbit_eV": 1.57, "dimensions_of_bonding": 3, "is_polar": false, "nearest_neighbours_Å": {"Mn–Te": 2.68, "Tm–Te": 3.05, "Cs–Te": 3.81}, "neighbours": {"Cs": "8 Te (2 at 3.81, 4 at 3.88 and 2 at 4.04 Å)", "Tm": "6 Te (2 at 3.05 and 4 at 3.06 Å) [TmTe₆ octahedron]", "Mn": "4 Te (2 at 2.68 and 2 at 2.74 Å) [MnTe₄ tetrahedron, angles 106 to 118°]", "Te1": "2 Mn at 2.74 Å (106° apart), 2 Tm at 3.05 Å and 2 Cs at 3.81 Å", "Te2": "1 Mn at 2.68 Å, 2 Tm at 3.06 Å and 3 Cs (2 at 3.88 and 1 at 4.04 Å)"}, "shortest_distances_of_other_pairs_Å": {"Tm–Mn": 3.69}, "lowest_mixture_of_other_formulas": [{"formula": "Cs2Mn3Te4", "space_group": "Ibam", "share_of_atoms": 0.5, "formation_energy_eV_per_atom": -0.953, "structure_is_from": "the Materials Project"}, {"formula": "CsTm3Te5", "space_group": "Pnma", "share_of_atoms": 0.5, "formation_energy_eV_per_atom": -1.653, "structure_is_by_analogy": true}], "energy_above_that_mixture_meV_per_atom": -13}, "structure": {"cell": {"a": 4.38, "b": 16.749, "c": 11.573}, "sites": [["Cs", "4c", 0, 0.2557, 0.25], ["Tm", "4a", 0, 0, 0], ["Mn", "4c", 0, 0.5399, 0.25], ["Te", "4c", 0, 0.9416, 0.25], ["Te", "8f", 0, 0.3778, 0.5511]], "relaxed_in": "r²SCAN+rVV10", "before_relaxation": {"source": "a calculated one from the Open Quantum Materials Database", "space_group": "Cmcm", "cell": {"a": 4.447, "b": 17.154, "c": 11.637}, "sites": [["Cs", "4c", 0, 0.2538, 0.25], ["Tm", "4a", 0, 0, 0], ["Mn", "4c", 0, 0.5358, 0.25], ["Te", "4c", 0, 0.9399, 0.25], ["Te", "8f", 0, 0.3813, 0.5543]]}}, "notes_on_the_results": {"notes": ["Through its 6 Te, Tm shares edges with 2 Tm and 4 Mn, and corners with 2 Tm (Tm–Te–Tm 143°). Through its 4 Te, Mn shares edges with 4 Tm, and corners with 2 Mn (Mn–Te–Mn 106°). That count leaves out Cs.", "The formation energy is relative to bcc Cs, hcp Tm (taken without spin, though weak 5d moments would lower that metal by about 25 meV per atom in r²SCAN with 4f frozen), antiferromagnetic δ-Mn (lower in r²SCAN+rVV10 than its usual form) and trigonal Te.", "In VASP's r²SCAN, the gap with spin–orbit coupling is 1.59 eV, against 1.77 eV without it. Its band edges weren't searched for again with spin–orbit coupling, so its gap with that may be too wide."], "on_the_method": {"known_error": "On compounds with a large volume per atom in our tests, it missed measured formation enthalpies by 0.06 eV per atom and volumes by 1.7% on average. Its competing phases and elements may have used any of our builds. Put on one zero, their energies agreed within 0.13 meV per atom in nine of ten, but about one magnetic run in fifty ended in another state."}}, "run_times": {"relaxation_and_ground_state": ["The learned potential PET-OMat, first guess at the structure, which DFT may not use (12 atoms): 11 s on 4 vCPUs (AMD EPYC).", "Our DFT code, r²SCAN+rVV10 single point, 4 runs (12 atoms, spin-polarised): from 10 s to 17 s (both of those: 48 k-points, light settings) on 4 vCPUs (AMD EPYC), summing to 54 s.", "Our DFT code, r²SCAN+rVV10 single point, 8 runs (spin-polarised): from 9 s to 14 s (both of those: 24 atoms, 24 k-points, light settings) on 16 vCPUs (AMD EPYC), summing to 86 s.", "Our DFT code, r²SCAN+rVV10 relaxation, 4 runs (spin-polarised): from 10 s (12 atoms, 120 k-points, 2 steps) to 27 s (24 atoms, 60 k-points, 2 steps) on 16 vCPUs (AMD EPYC), summing to 75 s.", "Our DFT code, r²SCAN+rVV10 single point with band energies, 2 runs (24 atoms, 60 k-points, spin-polarised): 53 s (bands at 34 k-points) and 62 s (bands at 54 k-points) on 16 vCPUs (AMD EPYC)."]}}